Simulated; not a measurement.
{"formula": "Mn23B6", "space_group": "Fm-3m", "property": "orbital make-up of the electronic states", "method": {"name": "r²SCAN, with Löwdin's projections of the states", "program": "our DFT code", "known_error": "In our tests on 61 crystals, our DFT code and VASP agreed within 0.05 eV on a centre and 1 point on a share nine times in ten, but another choice of orbitals often changes a share by 10 to 60% of itself, and typically moves a centre by 0.1 eV, or by 0.3 for an early metal's d and 0.7 for a metal's p."}, "notes": ["Our DFT code projects the states on free atoms' orbitals, made orthogonal by Löwdin's method, and our own script averages over energy, so counts and shares are approximate.", "A shell's centre is the mean energy of the middle 80% of its filled states, over all its element's atoms, and its marks are the means around their 10% and 90% points. Its count includes its share of the bonds, so a formally empty shell has one too.", "Energies are from the Fermi level, and states are counted down to −12 eV, or −17 for B 2p. A shell may have gaps between its marks, so its centre is a mean and needn't be a level. Weight in a distant band can pull a mark far out, and the centre too.", "Densities of states are of both spins, and are converged to about 5%, except beside narrow peaks and in dips. Those at the Fermi level are averaged over about 0.1 eV, so beside a steep edge they take in its tail.", "The rest of the states lies in shells that aren't named, such as most elements' outer s, or in no orbital, as between the atoms. Most metals' empty p shells aren't projected on, so their neighbours' counts and shares take in part of that weight.", "The remaining notes are on the crystal's structure and ground state.", "r²SCAN can give a metal moments that are too large, or that the real one lacks, and can choose the wrong order.", "r²SCAN's large moments on Mn made several metals' volumes over 5% too large in our tests."], "caution": "The crystal's structure or ground state is in some doubt; see the notes after the results.", "values": {"filled_shells": {"Mn 3d": {"electrons_per_atom": 5.7, "centre_eV": -2.83, "lower_mark_eV": -4.8, "upper_mark_eV": -0.8}, "B 2p": {"electrons_per_atom": 2.9, "centre_eV": -3.93, "lower_mark_eV": -6.1, "upper_mark_eV": -1.6}}, "states_at_the_fermi_level_per_eV_per_atom": 0.57, "mean_states_per_eV_per_atom_in_ranges_from_the_fermi_level": {"−1.5 to 0 eV": 0.7, "−0.3 to 0 eV": 0.59, "0 to 0.3 eV": 0.7, "0 to 1.5 eV": 0.87}, "shares_at_the_fermi_level_percent": {"Mn 3d": 85, "B 2p": 3, "the rest": 12}, "states_at_the_fermi_level_per_eV_per_atom_of_its_element": {"Mn 3d": 0.61, "B 2p": 0.09}}, "structure": {"cell": {"a": 10.929}, "sites": [["Mn", "4a", 0, 0, 0], ["Mn", "8c", 0.25, 0.25, 0.25], ["Mn", "32f", 0.382, 0.382, 0.382], ["Mn", "48h", 0, 0.171, 0.171], ["B", "24e", 0.2803, 0, 0]], "relaxed_in": "r²SCAN", "starting_structure": "a calculated one from the Alexandria database"}, "ground_state": {"method": "r²SCAN", "program": "our DFT code", "energy_above_hull_meV_per_atom": 41, "magnetic_order": "ferrimagnetic", "kind_of_order_is_decided_in_this_method": false}, "notes_on_the_results": {"notes": ["Within 1.5 eV of the Fermi level the density of states, per eV and atom and averaged over about 0.1 eV, is highest (1.29) at the upper end of that range. Within 1.5 eV of the Fermi level it is lowest (0.56) at −0.05 eV.", "The remaining notes are on the crystal's structure and ground state.", "The magnetic order is undecided, since the lowest states are too close to rank with confidence.", "A non-collinear magnetic order, of which none was calculated, is likely to be lower.", "In its magnetic order, a distortion strains the crystal by up to 0.8% and shifts atoms by up to 0.07 Å, which is averaged out in the structure that is given."]}, "run_times": {"this_property": ["Our DFT code, r²SCAN single point with density of states (29 atoms, 7×7×7 k-mesh, 12×12×12 k-mesh for the density of states, spin-polarised): 22 min on 16 vCPUs (AMD EPYC)."]}}